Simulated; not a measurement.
{"title": "H₂S(g) → SH* + H*, at two top atoms that face each other across a trough (bare Ga and bare As) on GaAs(110)", "sort": "dissociative adsorption", "process": "epitaxy on GaAs from the vapour, or its doping, pretreatment or contamination", "equation": "H₂S(g) → SH* + H*", "surface": "GaAs(110): unreconstructed, and the face of cleavage rather than the usual one of growth. It is clean. The site is two top atoms that face each other across a trough (Ga and As), which are bare. In the equation, * marks a group on the surface.", "molecules": ["hydrogen sulfide"], "series": [{"series": "dissociative adsorption, as the reaction changes (crystal: GaAs; face: (110); cover of the other sites: none; at two top atoms that face each other across a trough (bare Ga and bare As))", "what_changes": "the reaction", "here": "H₂S(g) → SH* + H*"}, {"series": "dissociative adsorption, as the site changes (reaction: H₂S(g) → SH* + H*; crystal: GaAs; face: (110); cover of the other sites: none)", "what_changes": "the site", "here": "at two top atoms that face each other across a trough (bare Ga and bare As)"}, {"series": "dissociative adsorption, as the crystal changes (reaction: H₂S(g) → SH* + H*; face: (110); cover of the other sites: none; site: two top atoms that face each other across a trough)", "what_changes": "the crystal", "here": "GaAs, at two top atoms that face each other across a trough (bare Ga and bare As)"}], "method": {"slab": "The slab has 5 atomic layers, and was built at the bulk's r²SCAN+rVV10 lattice constants. Its lowest layer is held, as is the underside's ending of H. The top's reconstruction and cover were chosen, and weren't tested against others. For this record DFT relaxed all but the 24 held atoms of the slab's 72 (Ga₃₀As₃₀H₁₂), in a periodic cell of 11.98 by 11.30 Å at 90° (1.35 nm²) that is 25 Å high.", "dft": "Plane-wave PAW DFT in our DFT code, with a cutoff of 510 eV (around which the plane waves fade out), a 2×2 mesh of k-points shifted from Γ by 0.5 and 0.5 of a step, Gaussian smearing of 0.02 eV and a dipole correction. Each gas is one molecule in a box, at the same cutoff. Structures were converged on r²SCAN+rVV10's own forces, to 0.03 eV/Å unless a doubt says otherwise, by our optimiser, in which a learned potential only chooses the next point. Each energy is then a single point with a search for lower electronic states, magnetic ones included. The values in HSE06-D3(BJ), rev-vdW-DF2, RPBE and ωB97M-V are such single points on r²SCAN+rVV10's structures, and not those methods' own minima or saddles. RPBE has no dispersion term, so can put a state that dispersion binds, as it does a large adsorbed molecule, far too high.", "search": "Paths were searched with the potential PET-MAD (PET-MAD-S 1.6, learned from r²SCAN without spin), with D3(BJ) added. From 2 choices of reacting atoms it relaxed 96 poses with the bonds half made, tried to climb from 7 of them to saddles, and drove the bonds from 10 other starts, and found 14 paths, repeats included. The choices were of these sorts: SH goes to the Ga atom and H to the As atom; SH goes to the As atom and H to the Ga atom. 3 of the lowest paths were then tried in DFT. The record gives one that runs downhill from the gas if there is one, and otherwise the lowest, preferring those without side reactions. Each saddle has a negative curvature in DFT, and was followed down on both sides. A lower path, or another reaction altogether, may exist. Any barrier between the gas and the path's start wasn't searched for in DFT.", "zero_point_terms": "They are harmonic, from the vibrations of 11 atoms at and around the reacting bonds, with all the others held. Each is for r²SCAN+rVV10's own states, and needn't suit a method whose value is between others.", "warnings": "The optimiser's points go through the program's interface for dynamics, which can warn of a trajectory's energy whenever the search jumps to an unrelated structure. A real change of electronic state at a given structure shows against its single point, and is then listed as a doubt."}, "known_errors": ["This sort of step missed our check against measurements. Against 3 measured activation energies of hydrides' and HCl's sticking on Si(001) and Ge(001), with zero-point terms added and the lowest of our mechanisms for each, r²SCAN+rVV10 was off by 0.33 eV on average (98% of their mean size), and too low in each. On the same structures the error was 0.26 eV (77%) in HSE06-D3(BJ), 0.21 eV (62%) in rev-vdW-DF2, 0.19 eV (57%) in RPBE. An apparent activation energy of sticking is only a rough measure of the saddle's energy from the gas.", "In 94 random steps of this kind, a second search with two to four times the tries found a path more than 0.1 eV lower, or one with no barrier, in 6, where barriers averaged 1.0 eV. Six slower ones hadn't ended, and neither search can find a mechanism that wasn't among its routes.", "On our structures, mostly of non-metals, VASP's single points repeated 133 of r²SCAN+rVV10's barriers to 0.008 eV on average (1% of their mean size), and 159 reaction energies to 0.012 eV (1%). A finer k-mesh moved such values by under 0.01 eV on average (under 1%), and by 0.17 eV at most.", "Energies are electronic ones, extrapolated to no smearing, with no zero-point, thermal or entropy terms and no spin–orbit coupling. They hold for this slab and coverage, and the slab's size wasn't varied for this case."], "reacting_bonds": {"site_and_mechanism": "SH goes to the Ga atom and H to the As atom", "bonds_to_form": ["S73–Ga5", "H74–As8"], "bonds_to_break": ["S73–H74"]}, "outcome": "One saddle was found on the path.", "values": [{"quantity": "barrier", "definition": "The energy of the saddle less that of the path's start.", "eV": {"r²SCAN+rVV10": 0.31, "HSE06-D3(BJ)": 0.36, "rev-vdW-DF2": 0.3, "RPBE": 0.31, "ωB97M-V": 0.52}, "agreement": "The slab's 4 methods with dispersion span 0.22 eV, or 71% of r²SCAN+rVV10's value.", "zero_point_term_to_add_eV": {"r²SCAN+rVV10": -0.09}}, {"quantity": "saddle's energy from the gas", "definition": "The energy of the saddle less that of the reactants apart. It's negative where the saddle lies below the gas's level.", "eV": {"r²SCAN+rVV10": -0.55, "HSE06-D3(BJ)": -0.6, "rev-vdW-DF2": -0.44, "RPBE": 0.06, "ωB97M-V": -0.23}, "agreement": "The slab's 4 methods with dispersion agree on the sign, and span 0.37 eV, or 67% of r²SCAN+rVV10's value. RPBE, without dispersion, has the opposite sign to r²SCAN+rVV10.", "zero_point_term_to_add_eV": {"r²SCAN+rVV10": -0.02}}, {"quantity": "reverse barrier", "definition": "The energy of the saddle less that of the path's end.", "eV": {"r²SCAN+rVV10": 0.13, "HSE06-D3(BJ)": 0.17, "rev-vdW-DF2": 0.1, "RPBE": 0.13, "ωB97M-V": 0.39}, "agreement": "The slab's 4 methods with dispersion span 0.29 eV, or 223% of r²SCAN+rVV10's value.", "zero_point_term_to_add_eV": {"r²SCAN+rVV10": -0.06}}, {"quantity": "adsorption energy", "definition": "The energy of the path's start less that of the reactants apart. It's negative where the gas binds, before it reacts. Only places near the reacting sites were searched.", "eV": {"r²SCAN+rVV10": -0.86, "HSE06-D3(BJ)": -0.96, "rev-vdW-DF2": -0.74, "RPBE": -0.24, "ωB97M-V": -0.76}, "agreement": "The slab's 4 methods with dispersion agree on the sign, and span 0.22 eV, or 26% of r²SCAN+rVV10's value. RPBE, without dispersion, has the same sign as r²SCAN+rVV10.", "zero_point_term_to_add_eV": {"r²SCAN+rVV10": 0.07}}, {"quantity": "reaction energy", "definition": "The energy of the path's end less that of the reactants apart. It's negative where the step releases energy. The product is the minimum in which this path ends, and may not be the lowest.", "eV": {"r²SCAN+rVV10": -0.68, "HSE06-D3(BJ)": -0.76, "rev-vdW-DF2": -0.54, "RPBE": -0.07, "ωB97M-V": -0.62}, "agreement": "The slab's 4 methods with dispersion agree on the sign, and span 0.22 eV, or 32% of r²SCAN+rVV10's value. RPBE, without dispersion, has the same sign as r²SCAN+rVV10.", "zero_point_term_to_add_eV": {"r²SCAN+rVV10": 0.04}}], "rate_constants": {"about": "log₁₀ of rates in s⁻¹ over one saddle at one site, by harmonic transition-state theory. Each takes its method's energies, and r²SCAN+rVV10's quantum vibrations of the atoms that the zero-point terms cover, with those under 50 cm⁻¹ raised to that. The spread is that of the methods with dispersion. It isn't the whole error, since tunnelling, other paths, anharmonic motion and the other atoms' entropy are left out. None is given where a barrier is too low for the theory, or from a molecule that the method binds by under 3kT. They haven't been checked against measurements, and aren't rates of growth or etching.", "tables": [{"of": "From the gas over the saddle. It's for a free site and an ideal gas at 1 Torr, and holds while adsorbed molecules mostly desorb again. None is given where they would mostly fill the site.", "rates": [{"celsius": 400, "log10_per_second": {"r²SCAN+rVV10": null, "HSE06-D3(BJ)": null, "rev-vdW-DF2": null, "RPBE": 1.3, "ωB97M-V": 3.5}}, {"celsius": 550, "log10_per_second": {"r²SCAN+rVV10": null, "HSE06-D3(BJ)": null, "rev-vdW-DF2": 4.5, "RPBE": 1.4, "ωB97M-V": 3.2}}, {"celsius": 700, "log10_per_second": {"r²SCAN+rVV10": 4.7, "HSE06-D3(BJ)": null, "rev-vdW-DF2": 4.2, "RPBE": 1.5, "ωB97M-V": 3.1}}]}, {"of": "From the path's start over the saddle. The molecule can desorb instead, so this doesn't rank gases by how readily they react.", "rates": [{"celsius": 400, "log10_per_second": {"r²SCAN+rVV10": 10.7, "HSE06-D3(BJ)": 10.3, "rev-vdW-DF2": 10.8, "RPBE": null, "ωB97M-V": 9.1}, "spread_in_decades": 1.7}, {"celsius": 550, "log10_per_second": {"r²SCAN+rVV10": 11.0, "HSE06-D3(BJ)": 10.7, "rev-vdW-DF2": 11.1, "RPBE": null, "ωB97M-V": 9.7}, "spread_in_decades": 1.4}, {"celsius": 700, "log10_per_second": {"r²SCAN+rVV10": 11.3, "HSE06-D3(BJ)": 11.0, "rev-vdW-DF2": 11.3, "RPBE": null, "ωB97M-V": 10.2}, "spread_in_decades": 1.1}]}, {"of": "Backwards from the path's end over the saddle.", "rates": [{"celsius": 400, "log10_per_second": {"r²SCAN+rVV10": 11.6, "HSE06-D3(BJ)": 11.4, "rev-vdW-DF2": 11.9, "RPBE": 11.6, "ωB97M-V": 9.7}, "spread_in_decades": 2.2}, {"celsius": 550, "log10_per_second": {"r²SCAN+rVV10": 11.8, "HSE06-D3(BJ)": 11.5, "rev-vdW-DF2": 12.0, "RPBE": 11.7, "ωB97M-V": 10.2}, "spread_in_decades": 1.8}, {"celsius": 700, "log10_per_second": {"r²SCAN+rVV10": 11.8, "HSE06-D3(BJ)": 11.6, "rev-vdW-DF2": 12.0, "RPBE": 11.8, "ωB97M-V": 10.5}, "spread_in_decades": 1.5}]}]}, "states": {"about": "All of these are r²SCAN+rVV10's, unless a key names another method. An atom's number is its place in the cell, and a bonded neighbour is any atom within about 1.3 times the sum of the covalent radii, which at a saddle can be a mere contact. Energies count from the surface before the step, with any arriving gas far away. An imaginary wavenumber is from DFT's curvature along a direction that the optimiser's model gave, so its size is a lower limit. Stiff vibrations are the harmonic ones above 1300 cm⁻¹, of the atoms around the reacting bonds alone. A slab's gap and edges are those of the whole thin slab at its k-points, surface states and underside included, so they aren't the material's own. Those points omit Γ, so they can overstate even the slab's gap, and serve only to compare states. Where a molecule has no bound empty level, its LUMO is a state of its box. The dipole is the whole cell's, and is positive where its positive end is on top.", "in_order": [{"state": "the surface before the step", "is": "a minimum", "bonded_neighbours_Å": {"Ga5": "As17 2.41, As2 2.42, As3 2.42", "As8": "Ga11 2.42, Ga10 2.42, Ga20 2.47"}, "bader_charges_e": {"Ga5": 0.68, "As8": -0.63}, "gap_eV": {"r²SCAN+rVV10": 1.73, "HSE06-D3(BJ)": 2.11}, "band_edges_from_the_vacuum_eV": {"r²SCAN+rVV10": {"highest_filled": -5.48, "lowest_empty": -3.75}, "HSE06-D3(BJ)": {"highest_filled": -5.66, "lowest_empty": -3.54}}, "dipole_e_Å": -0.12}, {"state": "the arriving gas", "is": "a molecule of H₂S", "lengths_Å": {"S73–H74": 1.34}, "stiff_vibrations_per_cm": [2704, 2718], "bonded_neighbours_Å": {"S73": "H74 1.34, H75 1.34", "H74": "S73 1.34"}, "bader_charges_e": {"S73": 0.05, "H74": -0.03}, "homo_lumo_gap_eV": {"r²SCAN+rVV10": 6.17, "HSE06-D3(BJ)": 6.45}}, {"state": "the path's start", "is": "a minimum", "energy_eV": -0.86, "lengths_Å": {"S73–Ga5": 2.51, "H74–As8": 2.53, "S73–H74": 1.37}, "stiff_vibrations_per_cm": [2314, 2358], "bonded_neighbours_Å": {"Ga5": "As17 2.44, As2 2.45, As3 2.45, S73 2.51", "As8": "Ga11 2.42, Ga10 2.42, Ga20 2.48", "S73": "H75 1.37, H74 1.37, Ga5 2.51", "H74": "S73 1.37"}, "bader_charges_e": {"Ga5": 0.77, "As8": -0.69, "S73": -0.12, "H74": 0.08, "sum over the atoms from the gas": 0.04}, "gap_eV": {"r²SCAN+rVV10": 1.77, "HSE06-D3(BJ)": 2.16}, "dipole_e_Å": 0.02}, {"state": "the saddle", "is": "a saddle", "energy_eV": -0.55, "lengths_Å": {"S73–Ga5": 2.36, "H74–As8": 1.7, "S73–H74": 1.86}, "angles_deg": {"H74–S73–Ga5": 106, "S73–H74–As8": 164}, "imaginary_wavenumber_per_cm": 376, "stiff_vibrations_per_cm": [2574], "bonded_neighbours_Å": {"Ga5": "S73 2.36, As17 2.45, As2 2.46, As3 2.49", "As8": "H74 1.70, Ga11 2.42, Ga10 2.46, Ga20 2.49", "S73": "H75 1.35, Ga5 2.36", "H74": "As8 1.70"}, "bader_charges_e": {"Ga5": 0.84, "As8": -0.57, "S73": -0.39, "H74": 0.08, "sum over the atoms from the gas": -0.3}, "gap_eV": {"r²SCAN+rVV10": 1.73, "HSE06-D3(BJ)": 2.12}, "dipole_e_Å": -0.17}, {"state": "the path's end", "is": "a minimum", "energy_eV": -0.68, "lengths_Å": {"S73–Ga5": 2.27, "H74–As8": 1.51, "S73–H74": 2.81}, "stiff_vibrations_per_cm": [2163, 2628], "bonded_neighbours_Å": {"Ga5": "S73 2.27, As2 2.47, As3 2.48, As17 2.49", "As8": "H74 1.51, Ga11 2.45, Ga10 2.45, Ga20 2.50", "S73": "H75 1.35, Ga5 2.27", "H74": "As8 1.51"}, "bader_charges_e": {"Ga5": 0.88, "As8": -0.34, "S73": -0.48, "H74": -0.14, "sum over the atoms from the gas": -0.65}, "gap_eV": {"r²SCAN+rVV10": 1.67, "HSE06-D3(BJ)": 2.09}, "dipole_e_Å": -0.3}]}, "structures": {"about": "Positions in Å of the reacting groups and the atoms that hold them, with the vacuum along +z. The slab is periodic in its plane, so two bonded atoms may be printed a cell apart. The minima and saddles are r²SCAN+rVV10's.", "the path's start": "As2 4.00 1.15 15.50; As3 7.99 1.15 15.50; Ga5 5.99 2.50 15.05; As8 3.99 6.83 15.45; Ga10 1.97 8.00 14.81; Ga11 5.99 8.01 14.80; As17 5.99 4.14 13.25; Ga20 4.01 5.58 13.30; S73 5.99 3.98 17.08; H74 5.02 4.85 16.66; H75 6.96 4.85 16.67", "the saddle": "As2 3.97 1.13 15.50; As3 7.91 1.22 15.54; Ga5 5.90 2.64 15.20; As8 4.06 6.90 15.27; Ga10 1.90 8.00 14.84; Ga11 6.13 8.05 14.79; As17 6.00 4.12 13.25; Ga20 4.03 5.54 13.19; S73 5.48 4.16 16.96; H74 4.52 5.55 16.20; H75 6.59 4.91 16.80", "the path's end": "As2 3.99 1.10 15.52; As3 7.95 1.16 15.52; Ga5 5.94 2.60 15.31; As8 4.00 7.08 15.12; Ga10 1.80 8.10 14.81; Ga11 6.20 8.12 14.81; As17 6.00 4.08 13.32; Ga20 4.04 5.49 13.19; S73 5.67 3.95 17.12; H74 4.06 6.10 16.27; H75 6.77 4.69 16.91"}, "run_times": ["relaxations with the learned potential PET-MAD and D3(BJ) (72 atoms): 32 s on 8 vCPUs (AMD EPYC).", "search for the step's paths with the learned potential PET-MAD and D3(BJ) (75 atoms): 820 s on 16 vCPUs (AMD EPYC).", "r²SCAN+rVV10 relaxation in our DFT code, with the learned potential PET-MAD choosing the steps, 4 runs (72 to 75 atoms): 54 to 226 s each on 16 vCPUs (AMD EPYC, Intel Xeon).", "r²SCAN+rVV10 single point in our DFT code, with a search for lower electronic states, 7 runs (72 to 75 atoms): 107 to 861 s each on 16 vCPUs (AMD EPYC, Intel Xeon).", "r²SCAN+rVV10 relaxation of a molecule in our DFT code, with the learned potential PET-MAD choosing the steps (3 atoms): 16 s on 8 vCPUs (AMD EPYC).", "r²SCAN+rVV10 single point of a molecule in our DFT code, with a search for lower electronic states (3 atoms): 17 s on 8 vCPUs (AMD EPYC).", "r²SCAN+rVV10 search for saddles and their ends in our DFT code, with the learned potential PET-MAD choosing the steps (75 atoms): 852 s on 16 vCPUs (AMD EPYC).", "rev-vdW-DF2 single point of a molecule in our DFT code, with a search for lower electronic states (3 atoms): 11 s on 8 vCPUs (AMD EPYC).", "RPBE single point of a molecule in our DFT code, with a search for lower electronic states (3 atoms): 8 s on 8 vCPUs (AMD EPYC).", "HSE06-D3(BJ) single point of a molecule in our DFT code, with a search for lower electronic states (3 atoms): 14 s on 8 vCPUs (AMD EPYC).", "ωB97M-V single point of a molecule in our DFT code, with a search for lower electronic states (3 atoms): 28 s on 8 vCPUs (AMD EPYC).", "rev-vdW-DF2 single point in our DFT code, with a search for lower electronic states (72 atoms): 115 s on 16 vCPUs (Intel Xeon).", "RPBE single point in our DFT code, with a search for lower electronic states (72 atoms): 56 s on 16 vCPUs (AMD EPYC).", "HSE06-D3(BJ) single point in our DFT code, with a search for lower electronic states (72 atoms): 862 s on 16 vCPUs (Intel Xeon).", "ωB97M-V single point in our DFT code, with a search for lower electronic states (72 atoms): 2,926 s on 16 vCPUs (AMD EPYC).", "rev-vdW-DF2 single points on 3 structures in our DFT code, with a search for lower electronic states (75 atoms): 480 s on 16 vCPUs (Intel Xeon).", "RPBE single points on 3 structures in our DFT code, with a search for lower electronic states (75 atoms): 237 s on 16 vCPUs (AMD EPYC).", "HSE06-D3(BJ) single points on 3 structures in our DFT code, with a search for lower electronic states (75 atoms): 68 s on one H100.", "ωB97M-V single points on 3 structures in our DFT code, with a search for lower electronic states (75 atoms): 165 s on one H100.", "r²SCAN+rVV10 force constants by finite differences in our DFT code, 4 runs (72 to 75 atoms): 908 to 1,737 s each on 16 vCPUs (AMD EPYC, Intel Xeon).", "r²SCAN+rVV10 force constants by finite differences in our DFT code (3 atoms): 31 s on 8 vCPUs (AMD EPYC)."]}